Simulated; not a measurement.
{"formula": "Sr6Ni5O15", "space_group": "R32", "property": "vacancy", "of": {"defect": "Ni vacancy", "charge": 0}, "method": {"name": "r²SCAN+U (U = 2.4 eV on Ni) supercell, relaxed in a fixed cell", "program": "dft", "known_error": ""}, "notes": ["Only the neutral defect was calculated, though in a crystal with a gap a charged one may cost less.", "An element's sites are numbered in the order in which the structure lists them.", "The remaining notes are on the crystal's structure and ground state.", "In our tests on oxides of divalent Mn or Ni, the gap in r²SCAN with a U was mostly too narrow, by up to 1.8 eV.", "r²SCAN+U can choose the wrong magnetic order, or give one to a crystal that really has none."], "caution": "Some of these results are doubtful; see the notes after them.", "structure": {"cell": {"a": 9.435, "c": 12.535}, "sites": [["Sr", "9d", 0.3534, 0, 0], ["Sr", "9e", 0.6648, 0, 0.5], ["Ni", "3a", 0, 0, 0], ["Ni", "6c", 0, 0, 0.2091], ["Ni", "6c", 0, 0, 0.4046], ["O", "9e", 0.1507, 0, 0.5], ["O", "18f", 0.0101, 0.8508, 0.6872], ["O", "18f", 0.0193, 0.1643, 0.1232]], "relaxed_in": "r²SCAN+U (U = 2.4 eV on Ni)", "starting_structure": "a guess, made by putting other elements into another crystal's structure, and relaxing or resizing it with learned potentials"}, "values": {"formation_energy_with_its_atom_put_in_its_element_eV": null, "element_as": null, "change_of_net_moment_muB": null}, "ground_state": {"method": "r²SCAN+U", "program": "dft", "energy_above_hull_meV_per_atom": 9, "magnetic_order": "ferromagnetic", "kind_of_order_is_decided_in_this_method": false}, "notes_on_the_results": {"notes": ["Those differ slightly, which adds to the error of any difference between the runs, and can by itself fail a check.", "Its energy isn't settled. With the atom put back, the supercell doesn't return to the crystal's state, but stays 0.35 eV above it. In a supercell of 104 atoms that repeats every 11.7 Å, the calculation gave 3.40 eV for the vacancy on Ni1, against Ni's fitted energy. Relaxed again without the vacancy, the supercell stays 0.35 eV above the undistorted crystal, so the vacancy is set against the undistorted one, with only 0.05 eV taken off for that. The cell's net moment changed by −4.00 μB. A lone vacancy's energy in this crystal may be very different, so nothing here counts as a value. A learned potential (PET-OMat) gave DFT its first guess. Two further starting structures for DFT, on one of the sites, had a new bond between two of the vacancy's anions. Those gave no clearly lower form.", "The remaining notes are on the crystal's structure and ground state.", "The magnetic order is undecided, since the lowest states are too close to rank with confidence.", "The gap depends on the order: in r²SCAN+U and on the same k-points, another state, with opposed spins and no net moment, has a gap that is 0.07 eV wider."]}, "run_times": {"this_property": ["The learned potential PET-OMat, relaxations of a supercell with a vacancy (103 atoms, 3 defect positions): 86 s on 16 vCPUs (AMD EPYC).", "r²SCAN+U relaxation in a fixed cell, 9 runs (4 k-points, spin-polarised): from 2.4 min (103 atoms, 12 steps) to 12 min (103 atoms, 17 steps) on 16 vCPUs, summing to 63 min.", "r²SCAN+U single point (26 atoms, 16 k-points, spin-polarised): 23 s on 4 vCPUs (Intel Xeon).", "r²SCAN+U single point, 2 runs (spin-polarised): 24 s (26 atoms, 108 k-points) and 2.9 min (103 atoms, 3×3×3 k-mesh) on 16 vCPUs.", "r²SCAN+U single point (104 atoms, 3×3×3 k-mesh, spin-polarised): 19 min on 32 vCPUs (Intel Xeon).", "Together these used 28 vCPU-hours.", "Its runs, timed or not, include those on the perfect crystal, but not any shared ones behind its element's energy."]}}